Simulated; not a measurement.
{"material": "I4/mmm Gd₂BiO₂(001) on Fdd2 Y₃Ge₅(011)", "family": "joints between two conductors", "design": {"substrate": "Y3Ge5", "film": "Gd2BiO2", "fit": 1}, "method": "One abrupt interface between two stoichiometric slabs in vacuum, at 0 K, with the film strained to the substrate. Indices are on the axes of each space group's standard setting. Each crystal was relaxed beforehand in r²SCAN+rVV10 in VASP. The learned potential PET-MAD ranked its faces and endings, and with D3 chose the arrangement, and but for magnetic metals and some other magnets set the film's thinning and inner displacements and each slab's far face, which DFT holds as they are. r²SCAN+rVV10 in our DFT code (PAW, 480 eV, dipole correction) relaxed up to 6 Å on each side of the interface, and the same atoms of each slab alone, for up to three pairs of endings. The values are those of the pair with the highest work of separation less the cost of its two cuts, which is the potential's less what the bare slabs gain in DFT.", "check_against_measurements": {"summary": "The works were compared with published values for 30 pairs. The 6 pairs of solid elements, whose values rest on estimated surface energies, were 0.27 J/m² off (root mean square), but the 24 of a metal on a carbide, nitride or boride, mostly measured as liquid drops and then raised by 28% (the median by which the solid metals' calculated surface energies exceed their liquids' measured surface tensions), were 1.3 J/m² too high on average, and their differences hardly beat predicting none (1.15 against 1.26 J/m²). The work functions of 41 faces, nearly all of elements, were 0.31 eV off, and 0.11 eV too low on average. Works between other compounds, and the distance, are unchecked. About a fifth of the library was added after this comparison: most of its magnets, ordered alloys and semimetals, every crystal of over 24 atoms, and those with Pr, Nd or a noble gas.", "properties": {"work of separation": {"bar": "missed, with an error in a change of 1.18 J/m², against a bar of 0.45 and 1.44 for predicting no change", "least_change_taken_as_resolved": "1.45 J/m²"}, "contact potential": {"bar": "missed, with an error in a change of 0.41 eV, against a bar of 0.30 and 0.82 for predicting no change", "least_change_taken_as_resolved": "0.45 eV"}}}, "known_limit": "Where our DFT code holds a lanthanide's 4f shell in the core, it uses pslibrary's PAW files with an added f projector. That projector was set by agreement with VASP, so a repeat in VASP isn't wholly independent.", "warnings": ["The 4f electrons of Gd are held in the core, as for a trivalent atom, by pslibrary's PAW files with an added f projector that was set by agreement with VASP.", "Nothing tests how far the two crystals would react in time, or whether this interface could be grown. Other faces, endings or oxygen contents can give very different values."], "caution": "Some of these results are doubtful; see the notes after them.", "substrate": {"formula": "Y3Ge5", "space_group": "Fdd2", "lattice_lengths_A": [5.744, 17.311, 13.691], "face": "(011)", "cells_in_the_ending": 1, "outer_planes_before_relaxing": "Ge₂, Y₂ at 0.9 Å, Ge₂ at 1.4 Å, Ge₂ at 1.7 Å", "on_the_relaxed_bare_face": "each element's outermost atom lies at a depth of 0.0 Å for Ge and 1.0 Å for Y", "bare_work_function_eV": 4.43}, "film": {"formula": "Gd2BiO2", "space_group": "I4/mmm", "lattice_lengths_A": [3.882, 3.882, 13.511], "face": "(001)", "cells_in_the_ending": 1, "outer_planes_before_relaxing": "Gd, O₂ at 1.1 Å, Gd at 2.3 Å", "on_the_relaxed_bare_face": "each element's outermost atom lies at a depth of 0.0 Å for Gd, 0.9 Å for O and 4.1 Å for Bi", "note": "The lattice lengths are the unstrained crystal's, and the bare levels the strained film's.", "bare_work_function_eV": 3.82}, "fit": "4 cells of Gd₂BiO₂(001) on 1 of Y₃Ge₅(011), with [1-10] along [100], in 63.4 Å² and 88 atoms; the film is strained by +4.6% and +0.5% in the plane and −1.2% along its normal", "values": {"work_of_separation_J_per_m2": 2.01, "shortest_distance_across_A": 2.97, "contact_potential_eV": -0.61}, "standard_errors": {}, "definitions": {"work_of_separation_J_per_m2": "The energy to part the interface into two relaxed slabs, with the film still strained.", "shortest_distance_across_A": "The shortest distance between an atom of the substrate and one of the film.", "contact_potential_eV": "The film's work function less the substrate's, on the bare faces that join."}, "search": ["the learned potential PET-MAD, with D3's dispersion, relaxed 32 placings of 4 pairs of endings, and has a work of separation of 2.08 J/m² for this one", "Y₃Ge₅ ends, before relaxing and in one cell of its face, in Ge₂, Y₂ at 0.9 Å, Ge₂ at 1.4 Å, Ge₂ at 1.7 Å", "Gd₂BiO₂ ends, before relaxing and in one cell of its face, in Gd, O₂ at 1.1 Å, Gd at 2.3 Å", "the potential has no spin, and was given Y in place of Gd"], "other_endings": ["in the same DFT with Gd₂BiO₂ ending in Bi, Gd at 2.3 Å, which ranks 0.52 J/m² behind: contact potential +0.51 eV and work of separation 1.36 J/m², with a bare work function of 4.94 eV for Gd₂BiO₂ and Bi–Ge nearest across (its joined cell's furthest atom, of Ge, moved 1.10 Å)", "in the same DFT with Y₃Ge₅ ending in Y₂, Ge₂ at 0.5 Å, Ge₂ at 0.8 Å, Y₂ at 1.8 Å, which ranks 0.54 J/m² behind: contact potential +0.86 eV and work of separation 1.47 J/m², with a bare work function of 2.96 eV for Y₃Ge₅ and Gd–Ge nearest across (its joined cell's furthest atom, of Y, moved 0.45 Å)"], "bonding": "shortest distance across 2.97 Å (Gd–Ge, the film's atom first); contacts within 1.17 times their covalent radii and 0.7 Å of both atoms' shortest: Gd–Ge 9.5 per nm² at 2.97–3.52 Å", "structure": {"cell_A": [[5.744, 0.0, 0.0], [0.0, 11.035, 0.0], [0.0, 0.0, 43.2]], "symbols": "Y Y Ge Ge Ge Ge Y Y Ge Ge Ge Ge Y Y Ge Ge Y Y Ge Ge Ge Ge Y Y Ge Ge Ge Ge Y Y Ge Ge Y Y Ge Ge Ge Ge Y Y Ge Ge Ge Ge Y Y Ge Ge Bi Gd O O Gd Bi Gd O O Gd Bi Gd O O Gd Bi Gd O O Gd Bi Gd O O Gd Bi Gd O O Gd Bi Gd O O Gd Bi Gd O O Gd", "substrate_atoms": 48, "positions_from_the_learned_potential_A": [[5.66, 8.56, 7.6], [4.39, 3.04, 7.59], [2.76, 7.91, 7.81], [1.55, 2.4, 7.8], [5.68, 0.41, 7.92], [4.37, 5.92, 7.91], [2.8, 10.83, 8.94], [1.5, 5.32, 8.94], [2.8, 2.78, 10.03], [1.5, 8.3, 10.03], [5.47, 10.25, 10.2], [4.57, 4.73, 10.19], [0.07, 2.05, 10.81], [4.24, 7.57, 10.8], [3.26, 0.85, 11.65], [1.05, 6.37, 11.65], [2.87, 4.25, 12.65], [1.44, 9.76, 12.65], [0.0, 3.76, 13.26], [4.31, 9.28, 13.26], [2.87, 7.19, 13.46], [1.44, 1.67, 13.46], [5.67, 6.58, 14.36], [4.39, 1.06, 14.36], [0.01, 9.56, 15.34], [4.3, 4.04, 15.34], [2.53, 5.96, 15.65], [1.78, 0.44, 15.65], [2.95, 8.83, 16.14], [1.36, 3.31, 16.14], [0.35, 7.71, 17.04], [3.96, 2.2, 17.04], [0.0, 11.0, 17.95], [4.25, 5.49, 18.0], [2.92, 10.47, 18.69], [1.37, 5.02, 18.59], [0.01, 2.88, 18.86], [4.25, 8.33, 18.9], [2.82, 2.35, 19.74], [1.42, 7.81, 19.85], [2.69, 5.28, 20.81], [1.29, 10.91, 20.59], [4.3, 1.85, 22.26], [4.43, 7.13, 21.18], [5.56, 4.37, 21.29], [4.24, 10.11, 21.36], [2.42, 3.48, 22.56], [1.54, 9.36, 22.44], [5.48, 5.84, 35.61], [2.62, 5.84, 33.17], [4.06, 4.46, 32.11], [4.06, 7.22, 32.11], [5.49, 5.84, 31.07], [2.63, 5.84, 28.89], [5.49, 5.86, 26.76], [4.08, 7.2, 25.54], [4.04, 4.47, 25.7], [2.62, 5.77, 24.64], [5.48, 0.33, 35.61], [2.62, 0.32, 33.17], [4.06, 9.97, 32.11], [4.06, 1.7, 32.11], [5.49, 0.32, 31.07], [2.63, 0.32, 28.89], [5.51, 0.32, 26.81], [4.04, 1.69, 25.76], [4.08, 9.99, 25.62], [2.65, 0.33, 24.66], [2.61, 8.6, 35.61], [5.5, 8.6, 33.17], [1.19, 7.22, 32.11], [1.19, 9.97, 32.11], [2.62, 8.59, 31.07], [5.5, 8.6, 28.89], [2.67, 8.58, 26.73], [1.21, 9.98, 25.74], [1.22, 7.21, 25.59], [5.56, 8.64, 24.7], [2.61, 3.08, 35.61], [5.5, 3.08, 33.17], [1.19, 1.7, 32.11], [1.19, 4.46, 32.11], [2.62, 3.08, 31.07], [5.5, 3.08, 28.89], [2.59, 3.08, 26.8], [1.17, 4.48, 25.69], [1.18, 1.69, 25.63], [5.46, 3.05, 24.76]], "relaxed_positions_A": [[5.66, 8.56, 7.6], [4.39, 3.04, 7.59], [2.76, 7.91, 7.81], [1.55, 2.4, 7.8], [5.68, 0.41, 7.92], [4.37, 5.92, 7.91], [2.8, 10.83, 8.94], [1.5, 5.32, 8.94], [2.8, 2.78, 10.03], [1.5, 8.3, 10.03], [5.47, 10.25, 10.2], [4.57, 4.73, 10.19], [0.07, 2.05, 10.81], [4.24, 7.57, 10.8], [3.26, 0.85, 11.65], [1.05, 6.37, 11.65], [2.87, 4.25, 12.65], [1.44, 9.76, 12.65], [0.0, 3.76, 13.26], [4.31, 9.28, 13.26], [2.87, 7.19, 13.46], [1.44, 1.67, 13.46], [5.67, 6.58, 14.36], [4.39, 1.06, 14.36], [0.01, 9.56, 15.34], [4.3, 4.04, 15.34], [2.53, 5.96, 15.65], [1.78, 0.44, 15.65], [2.95, 8.83, 16.14], [1.36, 3.31, 16.14], [0.35, 7.71, 17.04], [3.96, 2.2, 17.04], [0.03, 10.97, 17.98], [4.24, 5.47, 18.01], [2.96, 10.49, 18.7], [1.35, 5.01, 18.58], [0.02, 2.87, 18.86], [4.23, 8.32, 18.89], [2.81, 2.34, 19.76], [1.4, 7.79, 19.88], [2.67, 5.24, 20.8], [1.34, 10.86, 20.61], [4.28, 1.85, 22.29], [4.38, 7.08, 21.12], [5.55, 4.34, 21.31], [4.3, 10.13, 21.37], [2.41, 3.48, 22.58], [1.64, 9.33, 22.48], [5.45, 5.88, 35.73], [2.58, 5.87, 33.28], [4.02, 4.49, 32.23], [4.02, 7.25, 32.23], [5.45, 5.87, 31.19], [2.59, 5.87, 29.01], [5.45, 5.89, 26.83], [4.03, 7.23, 25.6], [4.0, 4.51, 25.73], [2.59, 5.81, 24.63], [5.45, 0.36, 35.73], [2.58, 0.35, 33.28], [4.02, 10.01, 32.23], [4.02, 1.73, 32.23], [5.45, 0.35, 31.19], [2.59, 0.35, 29.01], [5.46, 0.34, 26.9], [4.01, 1.72, 25.82], [4.04, 10.02, 25.7], [2.6, 0.36, 24.68], [2.57, 8.63, 35.73], [5.46, 8.63, 33.28], [1.15, 7.25, 32.23], [1.15, 10.01, 32.23], [2.58, 8.63, 31.19], [5.46, 8.63, 29.01], [2.62, 8.6, 26.8], [1.16, 10.01, 25.78], [1.16, 7.24, 25.64], [5.51, 8.67, 24.7], [2.57, 3.12, 35.73], [5.46, 3.11, 33.28], [1.15, 1.73, 32.23], [1.15, 4.49, 32.23], [2.58, 3.11, 31.19], [5.46, 3.11, 29.01], [2.56, 3.12, 26.88], [1.14, 4.52, 25.73], [1.15, 1.72, 25.72], [5.42, 3.06, 24.77]], "largest_force_eV_per_A": 0.022}, "notes_on_the_results": {"warnings": ["The joined cell has rearranged, moving an atom of Ge in Y₃Ge₅ by 1.7 Å, and another search could end elsewhere.", "The crystals have begun to react or mix, and the values include that. These atoms have lost at least half of their shortest bonds to their own crystal, and are bonded to the other: 1 Ge of Y₃Ge₅ (from Ge to Gd)."]}, "run_times": ["structure search with the learned potential PET-MAD and D3 (88 atoms): 181 s on 16 vCPUs (AMD EPYC).", "r²SCAN+rVV10 relaxation of a slab in our DFT code, 5 runs (40 to 88 atoms): 316 to 2,602 s each on 16 vCPUs (Intel Xeon).", "r²SCAN+rVV10 single point of a slab in our DFT code, 5 runs (40 to 88 atoms): 335 to 2,694 s each on 16 vCPUs (Intel Xeon).", "r²SCAN+rVV10 relaxation of a slab in our DFT code, 2 runs (48 atoms): 121 to 229 s each on 16 vCPUs (Intel Xeon).", "r²SCAN+rVV10 single point of a slab in our DFT code, 2 runs (48 atoms): 90 to 167 s each on 16 vCPUs (Intel Xeon)."]}